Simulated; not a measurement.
{"material": "amorphous SiO₂/largely crystalline HfO₂ with an oxide layer of 75% Ca and 25% Li", "family": "dipole layers between amorphous silica and largely crystalline hafnia", "design": {"dopant": "Ca", "codopant": "Li", "share": 25}, "added_cations_1e14_per_cm2": {"Ca": 5.44, "Li": 1.81}, "method": "Learned potentials made this structure. NEP89 quenched the two films, and PET-MAD relaxed them, and then, with every mass set to 25 u, melted the middle of the stack at 5000 K, held it at 3200 K for 4.5 ps, cooled it to 1400 K in 9 ps and then to 100 K, and relaxed it. r²SCAN at 500 eV (PAW, Γ point, dipole correction) then relaxed it for up to 12 steps, towards 0.12 eV/Å. Atoms tagged 0 stayed where the potentials put them, and those tagged 2 moved as one body. The undoped stacks' and crystalline oxides' values were calculated beforehand in the DFT code, with the same PAW files. A threshold shift is the vacuum step of a blank, which is the same stack with a layer of HfO₂, less this stack's.", "check_against_measurements": "This method missed its check: for six elements, differences between mean shifts were 0.32 V off, where 0.25 was allowed and predicting no change gives 0.44. That supports a large change's direction, and not its size. The other quantities are unchecked. No measured shift was compared for Ca. No measured shift was compared for Li.", "limits": "There is no silicon channel, gate metal or fixed charge, and the layer was put at the interface by hand. The potentials have no explicit long-range electrostatics. PET-MAD's energies favour large dipoles more than r²SCAN's do, so it probably exaggerates differences between layers. The slab's free faces can set its gap. The melt's height is fixed by an assumed volume for each oxide, which the added thickness mostly repeats.", "note": "This is one small glass. Its step scatters from glass to glass by 0.6 to 1.2 V, depending on the layer, so only the mean of many is a prediction. A state's shares are as the DFT code divides it among the atoms, and another division would give other shares.", "zero_of_the_shifts": "The blank only adds HfO₂ to HfO₂, which should shift nothing, yet its vacuum step lies 0.26 ± 0.05 V from that of the stack with no layer, for an unknown cause. So the zero of these shifts is unsure by about that much, and those from the blank were mostly more negative than the measured ones.", "threshold_shift_of_all_cells_V": {"mean": -0.834, "standard_error": 0.082, "cells": 124, "mean_from_the_stack_with_no_layer": -0.563}, "r2SCAN": {"vacuum_step_hafnia_less_silica_eV": -0.015, "slab_gap_eV": 3.939, "highest_filled_state_shares": {"O": 0.95, "Si": 0.0, "Hf": 0.05, "Ca": 0.0, "Li": 0.0}, "lowest_empty_state_shares": {"O": 0.67, "Si": 0.29, "Hf": 0.01, "Ca": 0.03, "Li": 0.01}, "threshold_shift_V": -1.68, "largest_force_left_eV_per_angstrom": 0.053, "dopants": {"Ca": {"effective_coordination_number": 5.11, "oxygen_bond_angstrom": 2.377, "share_of_its_oxygens_on_Si": 0.5, "share_of_its_oxygens_on_Hf": 0.67}, "Li": {"effective_coordination_number": 3.36, "oxygen_bond_angstrom": 1.97, "share_of_its_oxygens_on_Si": 0.57, "share_of_its_oxygens_on_Hf": 0.43}}, "Si_O_Si_bridges": 39, "oxygens_on_one_Si": 18, "O_O_bonds": 0}, "structure_from_the_learned_potentials": {"cell_angstrom": [10.5, 10.5, 28.0], "elements": "O O O O O Si Si O O O O O O O Si O O Si O O O Si Si Si Si O O Si O O O Si O Si O O O O O O O Si O O O Si O Si O O Si Si O O Si O Si O O Si Si O O O Si O Si O O Si O Si O O O O Hf Hf O Hf Hf O O O O O O O O Hf O O Hf Hf O Hf O Hf Hf O O O Hf O Hf Hf O Hf O Hf O O O O Hf O Hf Hf O Hf O Hf O Hf O O O O O O O O O O O O O O O Hf Hf Hf O O O Ca Li O O O Ca O O Ca Ca O Li Ca Ca", "tags": "000100001100000111100001011101001111100100100110101111101101001110011110211212212211111222212122211111211222112122121222111211122212112221212112111111111111111", "positions_angstrom": [[8.595, 2.858, 5.122], [7.49, 2.323, 7.433], [4.572, 2.184, 7.717], [10.102, 10.183, 15.729], [8.938, 7.068, 8.374], [7.246, 3.088, 6.024], [4.482, 1.883, 6.128], [7.182, 4.684, 6.306], [6.17, 5.351, 10.602], [5.848, 2.954, 9.802], [0.291, 10.341, 7.787], [3.583, 8.041, 5.671], [9.866, 8.601, 6.081], [5.073, 6.066, 6.235], [10.054, 2.414, 5.725], [9.928, 6.493, 10.885], [1.263, 7.22, 9.103], [4.566, 2.088, 9.323], [2.989, 2.354, 9.574], [5.875, 2.416, 5.444], [7.478, 7.368, 6.272], [3.532, 6.531, 6.275], [8.811, 2.454, 8.355], [3.994, 9.484, 13.36], [6.568, 6.095, 6.809], [8.381, 3.701, 9.387], [2.664, 9.855, 18.349], [2.15, 3.152, 10.704], [2.935, 6.519, 7.795], [0.835, 2.419, 11.228], [10.207, 0.818, 5.387], [3.209, 9.513, 6.258], [0.345, 8.309, 17.444], [9.454, 9.4, 14.439], [4.353, 7.506, 9.604], [5.612, 1.881, 12.599], [9.064, 1.149, 9.322], [2.65, 5.409, 5.461], [6.499, 6.269, 8.43], [7.664, 3.639, 11.803], [4.184, 0.282, 5.883], [2.167, 3.931, 6.002], [2.533, 9.132, 10.388], [8.343, 9.506, 7.9], [10.048, 2.59, 7.335], [5.201, 6.057, 9.463], [3.332, 3.204, 11.84], [9.527, 10.202, 8.797], [3.962, 5.021, 9.234], [0.786, 3.398, 5.298], [1.146, 3.009, 17.963], [4.837, 0.709, 11.897], [9.976, 9.085, 9.913], [3.288, 0.293, 12.503], [10.103, 7.4, 9.619], [2.064, 4.099, 7.636], [2.768, 8.225, 9.109], [4.823, 0.709, 10.243], [1.741, 9.798, 5.663], [7.006, 3.931, 10.355], [8.673, 8.107, 7.105], [3.147, 9.31, 7.86], [3.27, 8.099, 13.547], [2.157, 0.32, 15.802], [3.557, 0.971, 15.448], [3.262, 2.797, 5.597], [2.335, 5.307, 8.707], [1.631, 4.641, 10.08], [4.666, 4.363, 13.827], [3.352, 3.501, 13.438], [8.178, 10.432, 14.296], [0.245, 10.005, 6.197], [3.912, 3.06, 22.811], [5.224, 10.158, 19.229], [1.9, 4.46, 18.39], [1.471, 3.06, 22.871], [8.869, 1.557, 18.732], [2.62, 4.809, 22.446], [9.12, 8.309, 20.857], [1.008, 10.366, 17.381], [0.032, 6.558, 21.347], [9.161, 10.064, 22.807], [5.183, 6.477, 19.279], [2.956, 6.78, 18.15], [10.356, 3.207, 19.097], [9.968, 10.167, 19.082], [9.988, 5.483, 13.85], [9.16, 3.063, 22.81], [6.719, 3.061, 22.864], [2.619, 1.309, 22.445], [6.4, 1.311, 21.046], [10.395, 6.441, 19.151], [7.866, 4.81, 22.438], [3.859, 4.971, 18.722], [1.471, 10.057, 22.87], [0.034, 3.061, 21.341], [9.123, 1.317, 20.853], [8.878, 1.447, 15.497], [3.875, 0.973, 18.743], [7.904, 6.552, 19.134], [7.596, 5.359, 16.9], [7.659, 8.475, 17.567], [2.619, 8.308, 22.447], [5.48, 7.738, 16.201], [1.21, 6.46, 17.469], [5.282, 6.561, 21.337], [6.396, 4.811, 21.047], [7.867, 8.31, 22.439], [10.05, 5.14, 16.716], [6.513, 3.551, 13.512], [3.872, 1.311, 20.859], [10.206, 1.703, 17.218], [6.72, 6.562, 22.863], [3.913, 10.063, 22.817], [9.195, 8.207, 18.739], [3.871, 8.315, 20.86], [6.342, 6.768, 17.676], [7.869, 1.311, 22.437], [1.148, 1.31, 21.055], [0.035, 10.058, 21.34], [1.708, 6.216, 15.535], [8.893, 4.929, 18.613], [1.568, 3.17, 16.398], [5.282, 3.061, 21.338], [4.944, 5.074, 17.052], [7.131, 5.367, 14.054], [4.702, 3.019, 19.06], [1.146, 4.812, 21.06], [1.473, 6.558, 22.878], [3.915, 6.561, 22.814], [7.173, 2.608, 15.08], [6.72, 10.062, 22.865], [8.968, 7.899, 14.847], [7.79, 3.254, 18.753], [9.117, 4.817, 20.854], [3.869, 4.815, 20.857], [9.161, 6.56, 22.818], [7.686, 1.024, 17.216], [1.148, 8.305, 21.058], [8.56, 6.007, 15.154], [5.281, 10.062, 21.341], [0.679, 4.242, 15.054], [1.905, 1.676, 18.466], [6.398, 8.312, 21.048], [9.928, 2.786, 14.488], [9.925, 4.366, 11.711], [3.636, 8.375, 18.986], [3.372, 2.217, 14.425], [4.505, 1.313, 16.743], [4.472, 10.262, 14.729], [1.133, 0.011, 11.61], [0.036, 9.282, 13.233], [2.029, 4.409, 13.594], [6.295, 9.82, 16.33], [4.091, 6.33, 15.205], [5.297, 9.628, 12.29], [4.569, 9.14, 10.534], [1.046, 7.232, 13.514], [6.156, 3.097, 17.143]]}, "structure_after_r2SCAN": {"cell_angstrom": [10.5, 10.5, 28.0], "elements": "O O O O O Si Si O O O O O O O Si O O Si O O O Si Si Si Si O O Si O O O Si O Si O O O O O O O Si O O O Si O Si O O Si Si O O Si O Si O O Si Si O O O Si O Si O O Si O Si O O O O Hf Hf O Hf Hf O O O O O O O O Hf O O Hf Hf O Hf O Hf Hf O O O Hf O Hf Hf O Hf O Hf O O O O Hf O Hf Hf O Hf O Hf O Hf O O O O O O O O O O O O O O O Hf Hf Hf O O O Ca Li O O O Ca O O Ca Ca O Li Ca Ca", "tags": "000100001100000111100001011101001111100100100110101111101101001110011110211212212211111222212122211111211222112122121222111211122212112221212112111111111111111", "positions_angstrom": [[8.595, 2.858, 5.122], [7.49, 2.323, 7.433], [4.572, 2.184, 7.717], [9.844, 10.785, 15.642], [8.938, 7.068, 8.374], [7.246, 3.088, 6.024], [4.482, 1.883, 6.128], [7.182, 4.684, 6.306], [6.154, 5.443, 10.629], [5.878, 3.108, 9.708], [0.291, 10.341, 7.787], [3.583, 8.041, 5.671], [9.866, 8.601, 6.081], [5.073, 6.066, 6.235], [10.054, 2.414, 5.725], [9.978, 6.593, 10.92], [1.262, 7.388, 9.096], [4.586, 2.209, 9.326], [3.018, 2.479, 9.665], [5.875, 2.416, 5.444], [7.478, 7.368, 6.272], [3.532, 6.531, 6.275], [8.811, 2.454, 8.355], [3.9, 9.982, 13.474], [6.568, 6.095, 6.809], [8.397, 3.726, 9.354], [2.418, 10.547, 18.254], [2.106, 3.338, 10.702], [2.935, 6.519, 7.795], [0.823, 2.58, 11.248], [10.207, 0.818, 5.387], [3.209, 9.513, 6.258], [0.118, 8.977, 17.358], [9.314, 10.011, 14.285], [4.324, 7.56, 9.65], [5.478, 2.347, 12.516], [9.072, 1.154, 9.315], [2.65, 5.409, 5.461], [6.499, 6.269, 8.43], [7.668, 3.846, 11.797], [4.184, 0.282, 5.883], [2.167, 3.931, 6.002], [2.553, 9.248, 10.442], [8.343, 9.506, 7.9], [10.048, 2.59, 7.335], [5.179, 6.114, 9.478], [3.221, 3.71, 11.805], [9.527, 10.202, 8.797], [3.95, 5.059, 9.262], [0.786, 3.398, 5.298], [0.914, 3.699, 17.873], [4.831, 1.048, 11.915], [9.943, 9.122, 9.932], [3.247, 0.696, 12.462], [10.116, 7.455, 9.622], [2.064, 4.099, 7.636], [2.757, 8.324, 9.166], [4.885, 0.874, 10.273], [1.741, 9.798, 5.663], [7.046, 4.039, 10.322], [8.673, 8.107, 7.105], [3.147, 9.31, 7.86], [3.14, 8.609, 13.589], [1.885, 0.978, 15.712], [3.305, 1.603, 15.404], [3.262, 2.797, 5.597], [2.335, 5.307, 8.707], [1.533, 4.762, 10.008], [4.446, 4.954, 13.756], [3.14, 4.084, 13.37], [8.237, 11.188, 13.897], [0.245, 10.005, 6.197], [3.654, 3.774, 22.707], [4.998, 10.898, 19.051], [1.663, 5.143, 18.304], [1.213, 3.773, 22.768], [8.628, 2.238, 18.591], [2.362, 5.522, 22.342], [8.862, 9.022, 20.753], [0.744, 11.029, 17.288], [-0.226, 7.272, 21.243], [8.903, 10.777, 22.704], [4.929, 7.186, 19.172], [2.73, 7.457, 17.987], [10.107, 3.894, 18.976], [9.717, 10.866, 18.969], [9.801, 6.114, 13.81], [8.902, 3.776, 22.706], [6.461, 3.774, 22.76], [2.361, 2.022, 22.341], [6.142, 2.025, 20.942], [10.161, 7.128, 19.051], [7.608, 5.524, 22.335], [3.625, 5.664, 18.633], [1.213, 10.77, 22.766], [-0.224, 3.774, 21.237], [8.865, 2.03, 20.75], [8.662, 2.064, 15.314], [3.568, 1.71, 18.686], [7.669, 7.217, 19.033], [7.397, 6.054, 16.744], [7.403, 9.173, 17.539], [2.362, 9.021, 22.343], [5.218, 8.424, 16.185], [0.967, 7.134, 17.366], [5.024, 7.274, 21.233], [6.138, 5.525, 20.944], [7.609, 9.023, 22.335], [9.849, 5.776, 16.645], [6.306, 4.121, 13.36], [3.614, 2.025, 20.756], [9.957, 2.388, 17.072], [6.462, 7.275, 22.759], [3.655, 10.777, 22.713], [8.959, 8.891, 18.65], [3.613, 9.028, 20.756], [6.126, 7.418, 17.586], [7.611, 2.025, 22.333], [0.89, 2.023, 20.952], [-0.223, 10.772, 21.237], [1.505, 6.796, 15.436], [8.665, 5.602, 18.509], [1.413, 3.8, 16.323], [5.024, 3.774, 21.234], [4.75, 5.732, 16.985], [6.966, 5.947, 13.809], [4.452, 3.722, 18.972], [0.888, 5.525, 20.956], [1.215, 7.272, 22.774], [3.658, 7.274, 22.71], [6.961, 3.264, 14.949], [6.463, 10.775, 22.761], [8.617, 8.584, 14.686], [7.554, 3.939, 18.623], [8.859, 5.53, 20.751], [3.611, 5.528, 20.753], [8.903, 7.273, 22.715], [7.455, 1.692, 17.069], [0.89, 9.018, 20.954], [8.302, 6.677, 14.972], [5.024, 10.775, 21.238], [0.473, 4.892, 15.034], [1.616, 2.352, 18.409], [6.14, 9.025, 20.944], [9.744, 3.443, 14.345], [9.906, 4.516, 11.96], [3.352, 9.042, 18.88], [3.167, 2.791, 14.328], [4.212, 2.031, 16.7], [4.244, 10.851, 14.815], [1.136, 0.293, 11.562], [-0.006, 9.718, 13.2], [1.763, 4.935, 13.459], [5.813, 10.543, 16.763], [3.862, 6.964, 15.212], [5.269, 10.028, 12.492], [4.504, 9.177, 10.813], [0.947, 7.656, 13.293], [5.93, 3.761, 17.021]]}, "run_times": ["melt and quench of 2 cells with the learned potential PET-MAD, 64 runs (159 atoms): 1,928 to 5,851 s each on 4 vCPUs (AMD EPYC, Intel Xeon).", "r²SCAN relaxation, 124 runs (159 atoms): 124 to 1,254 s each on 16 vCPUs (AMD EPYC, Intel Xeon).", "HSE06 single point, 4 runs (159 atoms): 362 to 1,818 s each on 16 vCPUs (AMD EPYC, Intel Xeon)."]}